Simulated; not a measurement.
{"step": "Al(CH3)(Cp)* → Al(Cp)* + CH3*", "abbreviations": {"Cp": "cyclopentadienyl, C5H5"}, "face": "NiAl(110)", "about": "Part of a network of reactions for the thermal atomic layer deposition of NiAl on itself. The slab was cut from the crystal at rev-vdW-DF2's lattice (a = 2.881 Å), and is 6.2 Å thick, with its lowest 50% of atoms held and Al and Ni outermost. In rev-vdW-DF2 it had the lowest surface energy of 8 endings of 5 low-index faces that aren't polar, each in its smallest cell, at chemical potentials midway between those of the film's equilibria with its two neighbouring solids. In rev-vdW-DF2's tests of this slab with Cl, CO and an adatom, a finer k-mesh than the energies' moved an energy of adsorption by up to 0.02 eV (1.2%), a wider cell (where the site was the same) by 0.01 eV (1.1%), and more held layers by 0.04 eV (2.9%), where the percentages are of those energies' mean size.", "method": "Plane-wave PAW DFT in our DFT code. rev-vdW-DF2 made the structures and vibrations, from starts that learned potentials proposed, and r²SCAN+rVV10, optB88-vdW and RPBE are single points on those structures. optB88-vdW is close kin to rev-vdW-DF2, so their agreement shows little, and RPBE has no dispersion, so it binds large fragments too weakly. A star marks what is adsorbed. Each fragment is alone in its cell on a clean face, where a film that grows is crowded and rough. Energies are electronic, with no zero-point energy unless they say so. The slab is Al32Ni32, with its lowest 32 atoms held, in a cell of 0.94 nm² by 25 Å, with a dipole correction. Its k-mesh is 2×2 shifted for structures and 3×3 for energies, which are extrapolated from a Gaussian smearing of 0.2 eV. Each energy had a search for lower electronic states. rev-vdW-DF2's also tested for a magnet, and the other methods have spin only where it found one. Wavenumbers are with the slab held still, so by the reduced mass the stretch of a bond to one of its atoms is too low, by up to about half where that atom is much the lighter. Reactants and products are each at their lowest found, and apart, from runs that aren't among those timed here. Atoms count as bonded within 1.22 times the sum of their covalent radii plus 0.1 Å, and hollows of different stacking aren't told apart.", "search": "The learned potential PET-MAD began 18 scans and 40 guesses with the bonds half made, and refined the lowest, which it also tried at 24 other places. Another learned potential climbed from 32 copies of the lowest tops. DFT tried 3 of the lowest paths, and a lower one may exist. Moves between sites and conformers are taken to be faster than the step. One calculator jumped between all these structures, which is the likely cause of any warning on its trajectory's energy.", "known_errors": ["Against 15 barriers of small molecules on Ru, Rh, Ir and NiAl, derived from measurements (three are those of functionals that match molecular beams, one of them RPBE), the mean absolute error was 0.41 eV (46% of the mean size) in rev-vdW-DF2, 0.50 (55%) in r²SCAN+rVV10, 0.35 (39%) in optB88-vdW and 0.16 (18%) in RPBE. On average rev-vdW-DF2 put the 7 from the gas 0.56 eV (77%) too low, the 5 splittings on the surface 0.29 eV (31%) too low and the 3 recombinations 0.28 eV (22%) too high. In rev-vdW-DF2, 29 differences between them of over 0.2 eV (0.87 on average) were 58% off, and 86% had the right sign. So rev-vdW-DF2 missed our pass mark (0.2 eV and 25%, with differences under 50% off and 85% right in sign). RPBE met it. Trends between faces are barely tested. No measured case had a halogen, a precursor or a large ligand, or was on Mo or a silicide.", "In all 26 whole reactions that were checked against tabulated enthalpies (of metal halides, carbonyls and RuO₄), all four methods put the way from the gaseous precursor to the film too far uphill, by a mean 1.6 to 1.9 eV a molecule (47% to 57% of the mean size). Their spread doesn't show this error, and how it's shared among the steps is unknown.", "A random 162 steps were searched again on PET-MAD alone, about three times as hard and from another seed. In rev-vdW-DF2 its top was over 0.1 eV lower (about 14% of a typical barrier) in 24, and that much higher in 11. Only 10 of the lower ones were converged saddles that lead to the products, and those were at most 0.5 eV lower.", "As a test of the program alone, VASP made r²SCAN+rVV10 single points on the same structures for 1099 steps of smaller fragments without spin. Its barriers differed from our DFT code's by a mean 0.004 eV (0.6% of their mean size), and by at most 0.03."], "outcome": "The top is a saddle that was converged on DFT's forces, with a negative curvature along its mode. DFT relaxations from its two sides gave the structures before and after it. Those could stop at 0.05 eV/Å, so either may be a shelf and no true minimum.", "top_above_the_reactants_eV": {"rev-vdW-DF2": 0.3, "r²SCAN+rVV10": 0.26, "optB88-vdW": 0.34, "RPBE": 0.28, "range": "0.08 eV, 27% of their mean size (0.08 eV without RPBE)"}, "reaction_energy_eV": {"rev-vdW-DF2": -0.1, "r²SCAN+rVV10": -0.36, "optB88-vdW": 0.05, "RPBE": -0.19, "range": "0.41 eV, 234% of their mean size (0.41 eV without RPBE)", "signs": "differ"}, "rates": {"about": "By transition-state theory, at kT/h over the highest in free energy of the top and the two sides, with no tunnelling, diffusion or count of equivalent paths. Where two fragments meet, a constant is per site, and is to be multiplied by both coverages. The adsorbate's atoms vibrate harmonically on a rigid slab, with imaginary modes and those under 50 cm⁻¹ raised to that, which understates the entropy of what is loosely bound.", "°C": [200, 300, 400], "forward": {"rev-vdW-DF2_zero_point_change_to_the_top_eV": 0.02, "rev-vdW-DF2_prefactor_over_the_top_at_300_°C_per_s": "7.8e+11", "log10_rate_constant_per_s": {"rev-vdW-DF2": [8.5, 9.1, 9.5], "r²SCAN+rVV10": [9.0, 9.5, 9.8], "optB88-vdW": [8.1, 8.8, 9.2], "RPBE": [8.8, 9.3, 9.7], "range": [0.9, 0.7, 0.6], "range_without_RPBE": [0.9, 0.7, 0.6]}}, "backward": {"rev-vdW-DF2_zero_point_change_to_the_top_eV": -0.01, "rev-vdW-DF2_prefactor_over_the_top_at_300_°C_per_s": "6.5e+12", "log10_rate_constant_per_s": {"rev-vdW-DF2": [8.6, 9.3, 9.9], "r²SCAN+rVV10": [6.3, 7.5, 8.3], "optB88-vdW": [9.7, 10.3, 10.7], "RPBE": [7.9, 8.8, 9.4], "range": [3.4, 2.8, 2.4], "range_without_RPBE": [3.4, 2.8, 2.4]}}}, "in_rev-vdW-DF2": {"apart": {"Al(CH3)(Cp)*": "Al to 2 Al and 2 Ni", "Al(Cp)*": "Al to 2 Al and 2 Ni", "CH3*": "C to 1 Al and 2 Ni"}, "along_the_path": {"before": {"eV_against_the_top_on_the_structures_mesh": -0.29, "parting_Al1–C2_Å": 2.0, "bonded": "Al to 2 Al and 2 Ni"}, "top": {"eV_against_the_top_on_the_structures_mesh": 0.0, "parting_Al1–C2_Å": 2.56, "bonded": "Al to 2 Al and 2 Ni; C to 1 Al"}, "after": {"eV_against_the_top_on_the_structures_mesh": -0.18, "parting_Al1–C2_Å": 3.46, "bonded": "Al to 2 Al and 2 Ni; C to 1 Al and 1 Ni"}}, "at_the_top": {"bonds_to_the_slab_Å": {"Al1–Ni(s)": [2.41, 2.43], "Al1–Al(s)": [2.72, 2.85], "C2–Al(s)": [2.12]}, "own_bonds_Å": {"Al1–C6": 2.16, "Al1–C8": 2.18, "C6–C8": 1.45, "Al1–C10": 2.54, "C8–C10": 1.42, "C10–C12": 1.41, "Al1–C14": 2.51, "C6–C14": 1.42, "C12–C14": 1.41}, "bader_charge_e": 0.11, "bader_charges_e": {"Al1": 1.59, "C2": -0.76, "C6": -0.33, "C8": -0.32, "C10": -0.11, "C12": -0.11, "C14": -0.12}, "work_function_eV": {"clean": 4.89, "with_it": 4.13}, "d_band_centre_of_the_bonded_atoms_when_clean_eV": -1.53, "largest_move_of_a_slab_atom_Å": 0.26, "wavenumbers_cm-1": "115i 37 58 76 103 117 131 159 184 205 225 372 452 529 576 601 619 764 775 804 827 836 861 891 989 1005 1051 1056 1114 1151 1242 1333 1346 1373 1395 1422 1425 2903 2959 3001 3120 3127 3137 3139 3152", "structure_Å": "Al1 0.00 0.00 1.85; C2 2.09 -1.40 2.32; H3 1.50 -2.19 2.83; H4 3.12 -1.80 2.23; H5 2.20 -0.53 2.98; C6 -0.51 -0.39 3.91; H7 -0.05 -1.28 4.32; C8 0.10 0.92 3.82; H9 1.11 1.18 4.15; C10 -0.90 1.82 3.37; H11 -0.75 2.88 3.16; C12 -2.10 1.10 3.18; H13 -3.03 1.51 2.78; C14 -1.87 -0.25 3.50; H15 -2.58 -1.07 3.42; Al(s) 1.79 -1.25 0.23; Al(s) -1.72 1.23 -0.06; Ni(s) -0.80 -1.11 -0.14; Ni(s) 0.79 1.14 -0.14"}}, "run_times": ["a search for a fragment's poses with the learned potential PET-MAD (79 atoms): 993 s on 16 vCPUs (AMD EPYC).", "a search for a step's saddles with the learned potential PET-MAD (79 atoms): 1,054 s on 16 vCPUs (AMD EPYC).", "rev-vdW-DF2 search for a saddle and its ends in our DFT code, with the learned potential PET-MAD choosing the steps, 2 runs (79 atoms): 292 to 478 s each on 16 vCPUs (AMD EPYC).", "rev-vdW-DF2 relaxation of a slab in our DFT code (64 atoms): 23 s on 16 vCPUs (AMD EPYC).", "rev-vdW-DF2 single point on a slab in our DFT code, with a search for lower electronic states, 3 runs (64 to 79 atoms): 12 to 167 s each on 16 vCPUs (AMD EPYC).", "r²SCAN+rVV10 single point on a slab in our DFT code, with a search for lower electronic states, 2 runs (64 to 79 atoms): 68 to 147 s each on 16 vCPUs (AMD EPYC).", "optB88-vdW single point on a slab in our DFT code, with a search for lower electronic states, 2 runs (64 to 79 atoms): 25 to 51 s each on 16 vCPUs (AMD EPYC).", "RPBE single point on a slab in our DFT code, with a search for lower electronic states, 2 runs (64 to 79 atoms): 17 to 29 s each on 16 vCPUs (AMD EPYC).", "searches for saddles and their ends with a learned potential, and not DFT (79 atoms): 25 s on one shared H100.", "rev-vdW-DF2 force constants of an adsorbate by finite differences in our DFT code, 3 runs (79 atoms): 356 to 366 s each on 16 vCPUs (AMD EPYC)."]}